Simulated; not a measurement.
{"formula": "CaSiO3", "space_group": "C2/c", "property": "infrared spectrum", "method": {"name": "r²SCAN, from the harmonic vibrations at Γ and the Born charges", "program": "dft", "known_error": "In our tests of r²SCAN on 200 measured infrared and Raman lines of 41 crystals, half of the frequencies were within 1.6% and nine in ten within 7%, soft ones worst, but no intensity was compared with a measurement."}, "notes": ["By symmetry, the optical modes are 42Ag + 45Bg, seen in Raman spectra alone; and 44Au + 46Bu, seen in infrared spectra alone.", "Only a few kinds of bond are examined in naming a mode's motion, so it may also stretch others.", "The lines are at their harmonic, transverse frequencies. Stability away from Γ wasn't calculated. Intensities are areas, averaged over directions and for a mole of the formula as it's written. A relative one has the largest as 100, and is null where symmetry forbids the line. Brackets give the direction of the field that is absorbed. Only the main shares of the kinetic energy are given.", "The remaining notes are on the crystal's structure and ground state.", "A real form can lie above another if it is made at high pressure or temperature. DFT can also misrank two forms, as r²SCAN puts rutile above anatase, and hcp Co above bcc.", "The gap in r²SCAN is typically 20 to 30% too narrow, by our tests."], "caution": "The crystal's structure or ground state is in some doubt; see the notes after the results.", "structure": {"cell": {"a": 6.826, "b": 11.846, "c": 19.59, "beta": 90.65}, "sites": [["Ca", "4a", 0, 0, 0], ["Ca", "4e", 0, 0.0045, 0.25], ["Ca", "4e", 0, 0.3288, 0.25], ["Ca", "4e", 0, 0.6578, 0.25], ["Ca", "8f", 0.0111, 0.3355, 0.5004], ["Si", "8f", 0.0933, 0.1703, 0.6279], ["Si", "8f", 0.2016, 0.2027, 0.1222], ["Si", "8f", 0.2066, 0.4615, 0.1249], ["O", "8f", 0.0517, 0.0574, 0.8739], ["O", "8f", 0.0561, 0.2815, 0.8748], ["O", "8f", 0.1096, 0.3327, 0.1237], ["O", "8f", 0.1452, 0.1491, 0.1936], ["O", "8f", 0.1523, 0.1546, 0.0479], ["O", "8f", 0.1547, 0.4876, 0.6974], ["O", "8f", 0.1581, 0.4849, 0.5524], ["O", "8f", 0.1911, 0.1721, 0.7022], ["O", "8f", 0.2009, 0.1703, 0.5565]], "relaxed_in": "r²SCAN", "starting_structure": "a measured one from the Crystallography Open Database"}, "values": {"infrared_active_lines": 90, "strongest_line_cm-1": 1062, "its_intensity_km_per_mol": 738, "total_intensity_km_per_mol": 3222, "highest_polar_longitudinal_frequency_cm-1": 1171, "lines": [{"frequency_cm-1": 71, "symmetry": "Au (∥ b)", "relative_intensity": 0, "raman_active": false, "kinetic_energy": "Ca 51%, O 37%"}, {"frequency_cm-1": 74, "symmetry": "Bu (⊥ b)", "relative_intensity": 0, "raman_active": false, "kinetic_energy": "Ca 50%, O 44%"}, {"frequency_cm-1": 76, "symmetry": "Ag", "relative_intensity": null, "raman_active": true, "kinetic_energy": "Ca 50%, O 33%, Si 17%"}, {"frequency_cm-1": 78, "symmetry": "Bg", "relative_intensity": null, "raman_active": true, "kinetic_energy": "O 47%, Ca 31%, Si 22%"}, {"frequency_cm-1": 80, "symmetry": "Bu (⊥ b)", "relative_intensity": 0, "raman_active": false, "kinetic_energy": "O 55%, Ca 25%, Si 20%"}, {"frequency_cm-1": 80, "symmetry": "Bg", "relative_intensity": null, "raman_active": true, "kinetic_energy": "O 62%, Ca 33%"}, {"frequency_cm-1": 87, "symmetry": "Au (∥ b)", "relative_intensity": 0, "raman_active": false, "kinetic_energy": "O 42%, Ca 40%, Si 18%"}, {"frequency_cm-1": 94, "symmetry": "Bu (⊥ b)", "relative_intensity": 0, "raman_active": false, "kinetic_energy": "O 65%, Ca 31%"}, {"frequency_cm-1": 99, "symmetry": "Bg", "relative_intensity": null, "raman_active": true, "kinetic_energy": "O 80%, Si 18%", "motion": "turns Si₃O₉ groups"}, {"frequency_cm-1": 100, "symmetry": "Ag", "relative_intensity": null, "raman_active": true, "kinetic_energy": "O 57%, Ca 22%, Si 20%"}, {"frequency_cm-1": 106, "symmetry": "Au (∥ b)", "relative_intensity": 3, "raman_active": false, "kinetic_energy": "O 61%, Ca 30%"}, {"frequency_cm-1": 113, "symmetry": "Bu (⊥ b)", "relative_intensity": 3, "raman_active": false, "kinetic_energy": "O 62%, Ca 30%"}, {"frequency_cm-1": 118, "symmetry": "Au (∥ b)", "relative_intensity": 3, "raman_active": false, "kinetic_energy": "Ca 62%, O 28%"}, {"frequency_cm-1": 121, "symmetry": "Ag", "relative_intensity": null, "raman_active": true, "kinetic_energy": "Ca 48%, O 43%"}, {"frequency_cm-1": 125, "symmetry": "Bg", "relative_intensity": null, "raman_active": true, "kinetic_energy": "O 47%, Ca 28%, Si 24%", "motion": "shifts Si₃O₉ groups"}, {"frequency_cm-1": 126, "symmetry": "Au (∥ b)", "relative_intensity": 0, "raman_active": false, "kinetic_energy": "O 45%, Ca 30%, Si 25%", "motion": "shifts Si₃O₉ groups"}, {"frequency_cm-1": 129, "symmetry": "Bu (⊥ b)", "relative_intensity": 2, "raman_active": false, "kinetic_energy": "Ca 43%, O 41%, Si 17%"}, {"frequency_cm-1": 131, "symmetry": "Bg", "relative_intensity": null, "raman_active": true, "kinetic_energy": "O 63%, Ca 23%"}, {"frequency_cm-1": 139, "symmetry": "Ag", "relative_intensity": null, "raman_active": true, "kinetic_energy": "O 62%, Ca 21%, Si 17%"}, {"frequency_cm-1": 139, "symmetry": "Au (∥ b)", "relative_intensity": 0, "raman_active": false, "kinetic_energy": "Ca 45%, O 44%"}, {"frequency_cm-1": 140, "symmetry": "Bg", "relative_intensity": null, "raman_active": true, "kinetic_energy": "O 67%, Si 21%"}, {"frequency_cm-1": 143, "symmetry": "Ag", "relative_intensity": null, "raman_active": true, "kinetic_energy": "O 62%, Si 28%", "motion": "shifts Si₃O₉ groups"}, {"frequency_cm-1": 144, "symmetry": "Bu (⊥ b)", "relative_intensity": 0, "raman_active": false, "kinetic_energy": "Ca 52%, O 42%"}, {"frequency_cm-1": 151, "symmetry": "Au (∥ b)", "relative_intensity": 3, "raman_active": false, "kinetic_energy": "Ca 50%, O 43%"}, {"frequency_cm-1": 154, "symmetry": "Au (∥ b)", "relative_intensity": 0, "raman_active": false, "kinetic_energy": "O 79%"}, {"frequency_cm-1": 155, "symmetry": "Bg", "relative_intensity": null, "raman_active": true, "kinetic_energy": "Ca 63%, O 28%"}, {"frequency_cm-1": 156, "symmetry": "Ag", "relative_intensity": null, "raman_active": true, "kinetic_energy": "O 85%"}, {"frequency_cm-1": 158, "symmetry": "Bu (⊥ b)", "relative_intensity": 7, "raman_active": false, "kinetic_energy": "Ca 64%, O 28%"}, {"frequency_cm-1": 162, "symmetry": "Bg", "relative_intensity": null, "raman_active": true, "kinetic_energy": "O 72%, Ca 17%"}, {"frequency_cm-1": 162, "symmetry": "Bu (⊥ b)", "relative_intensity": 0, "raman_active": false, "kinetic_energy": "O 54%, Ca 42%"}, {"frequency_cm-1": 164, "symmetry": "Bu (⊥ b)", "relative_intensity": 0, "raman_active": false, "kinetic_energy": "O 63%, Ca 27%", "motion": "turns Si₃O₉ groups"}, {"frequency_cm-1": 166, "symmetry": "Au (∥ b)", "relative_intensity": 1, "raman_active": false, "kinetic_energy": "O 58%, Ca 37%"}, {"frequency_cm-1": 175, "symmetry": "Bg", "relative_intensity": null, "raman_active": true, "kinetic_energy": "Ca 67%, O 29%"}, {"frequency_cm-1": 177, "symmetry": "Ag", "relative_intensity": null, "raman_active": true, "kinetic_energy": "O 51%, Ca 42%"}, {"frequency_cm-1": 179, "symmetry": "Bu (⊥ b)", "relative_intensity": 2, "raman_active": false, "kinetic_energy": "Ca 81%"}, {"frequency_cm-1": 180, "symmetry": "Au (∥ b)", "relative_intensity": 0, "raman_active": false, "kinetic_energy": "O 57%, Ca 37%"}, {"frequency_cm-1": 181, "symmetry": "Bu (⊥ b)", "relative_intensity": 2, "raman_active": false, "kinetic_energy": "Ca 72%, O 24%"}, {"frequency_cm-1": 182, "symmetry": "Bg", "relative_intensity": null, "raman_active": true, "kinetic_energy": "Ca 84%"}, {"frequency_cm-1": 182, "symmetry": "Ag", "relative_intensity": null, "raman_active": true, "kinetic_energy": "O 54%, Ca 41%"}, {"frequency_cm-1": 186, "symmetry": "Bg", "relative_intensity": null, "raman_active": true, "kinetic_energy": "Ca 74%, O 22%"}, {"frequency_cm-1": 186, "symmetry": "Bu (⊥ b)", "relative_intensity": 1, "raman_active": false, "kinetic_energy": "Ca 80%, O 15%"}, {"frequency_cm-1": 188, "symmetry": "Bg", "relative_intensity": null, "raman_active": true, "kinetic_energy": "Ca 52%, O 42%"}, {"frequency_cm-1": 188, "symmetry": "Au (∥ b)", "relative_intensity": 0, "raman_active": false, "kinetic_energy": "Ca 70%, O 24%"}, {"frequency_cm-1": 189, "symmetry": "Ag", "relative_intensity": null, "raman_active": true, "kinetic_energy": "O 64%, Ca 24%"}, {"frequency_cm-1": 195, "symmetry": "Bg", "relative_intensity": null, "raman_active": true, "kinetic_energy": "Ca 77%"}, {"frequency_cm-1": 197, "symmetry": "Bu (⊥ b)", "relative_intensity": 0, "raman_active": false, "kinetic_energy": "Ca 64%, O 32%"}, {"frequency_cm-1": 199, "symmetry": "Ag", "relative_intensity": null, "raman_active": true, "kinetic_energy": "Ca 58%, O 31%"}, {"frequency_cm-1": 207, "symmetry": "Bu (⊥ b)", "relative_intensity": 1, "raman_active": false, "kinetic_energy": "O 73%, Ca 24%", "motion": "bends Si₃O₉ groups"}, {"frequency_cm-1": 210, "symmetry": "Ag", "relative_intensity": null, "raman_active": true, "kinetic_energy": "O 59%, Si 35%", "motion": "shifts Si₃O₉ groups"}, {"frequency_cm-1": 210, "symmetry": "Au (∥ b)", "relative_intensity": 4, "raman_active": false, "kinetic_energy": "Ca 65%, O 27%"}, {"frequency_cm-1": 211, "symmetry": "Bg", "relative_intensity": null, "raman_active": true, "kinetic_energy": "O 53%, Ca 31%, Si 16%"}, {"frequency_cm-1": 214, "symmetry": "Bu (⊥ b)", "relative_intensity": 2, "raman_active": false, "kinetic_energy": "Ca 62%, O 25%"}, {"frequency_cm-1": 215, "symmetry": "Ag", "relative_intensity": null, "raman_active": true, "kinetic_energy": "O 64%, Ca 29%", "motion": "bends Si₃O₉ groups"}, {"frequency_cm-1": 216, "symmetry": "Bg", "relative_intensity": null, "raman_active": true, "kinetic_energy": "O 68%, Ca 23%"}, {"frequency_cm-1": 216, "symmetry": "Au (∥ b)", "relative_intensity": 1, "raman_active": false, "kinetic_energy": "O 77%, Ca 15%", "motion": "bends Si₃O₉ groups"}, {"frequency_cm-1": 218, "symmetry": "Ag", "relative_intensity": null, "raman_active": true, "kinetic_energy": "O 51%, Ca 43%"}, {"frequency_cm-1": 223, "symmetry": "Au (∥ b)", "relative_intensity": 0, "raman_active": false, "kinetic_energy": "O 49%, Ca 39%"}, {"frequency_cm-1": 229, "symmetry": "Bu (⊥ b)", "relative_intensity": 12, "raman_active": false, "kinetic_energy": "Ca 57%, O 33%"}, {"frequency_cm-1": 232, "symmetry": "Ag", "relative_intensity": null, "raman_active": true, "kinetic_energy": "Ca 68%, O 24%"}, {"frequency_cm-1": 233, "symmetry": "Bg", "relative_intensity": null, "raman_active": true, "kinetic_energy": "Ca 65%, O 30%"}, {"frequency_cm-1": 236, "symmetry": "Bu (⊥ b)", "relative_intensity": 5, "raman_active": false, "kinetic_energy": "Ca 64%, O 26%"}, {"frequency_cm-1": 238, "symmetry": "Bg", "relative_intensity": null, "raman_active": true, "kinetic_energy": "Ca 63%, O 29%"}, {"frequency_cm-1": 239, "symmetry": "Au (∥ b)", "relative_intensity": 0, "raman_active": false, "kinetic_energy": "Ca 71%, O 24%"}, {"frequency_cm-1": 241, "symmetry": "Au (∥ b)", "relative_intensity": 6, "raman_active": false, "kinetic_energy": "Ca 64%, O 27%"}, {"frequency_cm-1": 246, "symmetry": "Ag", "relative_intensity": null, "raman_active": true, "kinetic_energy": "Ca 72%, O 22%"}, {"frequency_cm-1": 263, "symmetry": "Bu (⊥ b)", "relative_intensity": 27, "raman_active": false, "kinetic_energy": "Ca 58%, O 37%"}, {"frequency_cm-1": 286, "symmetry": "Bu (⊥ b)", "relative_intensity": 0, "raman_active": false, "kinetic_energy": "Ca 96%"}, {"frequency_cm-1": 291, "symmetry": "Bg", "relative_intensity": null, "raman_active": true, "kinetic_energy": "O 79%", "motion": "bends Si₃O₉ groups"}, {"frequency_cm-1": 298, "symmetry": "Au (∥ b)", "relative_intensity": 2, "raman_active": false, "kinetic_energy": "O 85%", "motion": "bends Si₃O₉ groups"}, {"frequency_cm-1": 300, "symmetry": "Bu (⊥ b)", "relative_intensity": 2, "raman_active": false, "kinetic_energy": "O 71%, Ca 19%", "motion": "bends Si₃O₉ groups"}, {"frequency_cm-1": 304, "symmetry": "Ag", "relative_intensity": null, "raman_active": true, "kinetic_energy": "O 85%", "motion": "bends Si₃O₉ groups"}, {"frequency_cm-1": 306, "symmetry": "Au (∥ b)", "relative_intensity": 0, "raman_active": false, "kinetic_energy": "O 80%", "motion": "bends Si₃O₉ groups"}, {"frequency_cm-1": 306, "symmetry": "Ag", "relative_intensity": null, "raman_active": true, "kinetic_energy": "O 78%, Si 16%", "motion": "bends Si₃O₉ groups"}, {"frequency_cm-1": 307, "symmetry": "Bu (⊥ b)", "relative_intensity": 4, "raman_active": false, "kinetic_energy": "O 75%", "motion": "bends Si₃O₉ groups"}, {"frequency_cm-1": 309, "symmetry": "Au (∥ b)", "relative_intensity": 4, "raman_active": false, "kinetic_energy": "O 81%", "motion": "bends Si₃O₉ groups"}, {"frequency_cm-1": 310, "symmetry": "Bg", "relative_intensity": null, "raman_active": true, "kinetic_energy": "O 67%, Ca 17%, Si 16%", "motion": "bends Si₃O₉ groups"}, {"frequency_cm-1": 314, "symmetry": "Bu (⊥ b)", "relative_intensity": 0, "raman_active": false, "kinetic_energy": "O 75%, Ca 16%", "motion": "bends Si₃O₉ groups"}, {"frequency_cm-1": 317, "symmetry": "Ag", "relative_intensity": null, "raman_active": true, "kinetic_energy": "O 77%", "motion": "bends Si₃O₉ groups"}, {"frequency_cm-1": 320, "symmetry": "Bu (⊥ b)", "relative_intensity": 0, "raman_active": false, "kinetic_energy": "O 85%", "motion": "bends Si₃O₉ groups"}, {"frequency_cm-1": 320, "symmetry": "Bg", "relative_intensity": null, "raman_active": true, "kinetic_energy": "O 83%", "motion": "bends Si₃O₉ groups"}, {"frequency_cm-1": 323, "symmetry": "Bg", "relative_intensity": null, "raman_active": true, "kinetic_energy": "O 80%", "motion": "bends Si₃O₉ groups"}, {"frequency_cm-1": 329, "symmetry": "Bu (⊥ b)", "relative_intensity": 0, "raman_active": false, "kinetic_energy": "O 91%", "motion": "bends Si₃O₉ groups"}, {"frequency_cm-1": 331, "symmetry": "Bg", "relative_intensity": null, "raman_active": true, "kinetic_energy": "O 85%", "motion": "bends Si₃O₉ groups"}, {"frequency_cm-1": 331, "symmetry": "Au (∥ b)", "relative_intensity": 0, "raman_active": false, "kinetic_energy": "O 88%", "motion": "bends Si₃O₉ groups"}, {"frequency_cm-1": 333, "symmetry": "Ag", "relative_intensity": null, "raman_active": true, "kinetic_energy": "O 87%", "motion": "bends Si₃O₉ groups"}, {"frequency_cm-1": 334, "symmetry": "Bg", "relative_intensity": null, "raman_active": true, "kinetic_energy": "O 88%", "motion": "bends Si₃O₉ groups"}, {"frequency_cm-1": 334, "symmetry": "Au (∥ b)", "relative_intensity": 0, "raman_active": false, "kinetic_energy": "Ca 66%, O 22%"}, {"frequency_cm-1": 335, "symmetry": "Bg", "relative_intensity": null, "raman_active": true, "kinetic_energy": "Ca 64%, O 24%"}, {"frequency_cm-1": 335, "symmetry": "Ag", "relative_intensity": null, "raman_active": true, "kinetic_energy": "O 91%", "motion": "bends Si₃O₉ groups"}, {"frequency_cm-1": 336, "symmetry": "Au (∥ b)", "relative_intensity": 0, "raman_active": false, "kinetic_energy": "O 81%", "motion": "bends Si₃O₉ groups"}, {"frequency_cm-1": 338, "symmetry": "Bu (⊥ b)", "relative_intensity": 0, "raman_active": false, "kinetic_energy": "O 77%", "motion": "bends Si₃O₉ groups"}, {"frequency_cm-1": 357, "symmetry": "Bu (⊥ b)", "relative_intensity": 0, "raman_active": false, "kinetic_energy": "O 82%", "motion": "bends Si₃O₉ groups"}, {"frequency_cm-1": 357, "symmetry": "Ag", "relative_intensity": null, "raman_active": true, "kinetic_energy": "O 76%, Si 16%", "motion": "bends Si₃O₉ groups"}, {"frequency_cm-1": 358, "symmetry": "Au (∥ b)", "relative_intensity": 0, "raman_active": false, "kinetic_energy": "O 81%", "motion": "bends Si₃O₉ groups"}, {"frequency_cm-1": 360, "symmetry": "Au (∥ b)", "relative_intensity": 0, "raman_active": false, "kinetic_energy": "O 72%, Si 18%", "motion": "bends Si₃O₉ groups"}, {"frequency_cm-1": 363, "symmetry": "Bg", "relative_intensity": null, "raman_active": true, "kinetic_energy": "O 86%", "motion": "bends Si₃O₉ groups"}, {"frequency_cm-1": 363, "symmetry": "Bu (⊥ b)", "relative_intensity": 0, "raman_active": false, "kinetic_energy": "O 86%", "motion": "bends Si₃O₉ groups"}, {"frequency_cm-1": 364, "symmetry": "Au (∥ b)", "relative_intensity": 0, "raman_active": false, "kinetic_energy": "O 84%", "motion": "bends Si₃O₉ groups"}, {"frequency_cm-1": 364, "symmetry": "Ag", "relative_intensity": null, "raman_active": true, "kinetic_energy": "O 85%", "motion": "bends Si₃O₉ groups"}, {"frequency_cm-1": 369, "symmetry": "Bg", "relative_intensity": null, "raman_active": true, "kinetic_energy": "O 87%", "motion": "bends Si₃O₉ groups"}, {"frequency_cm-1": 369, "symmetry": "Ag", "relative_intensity": null, "raman_active": true, "kinetic_energy": "O 88%", "motion": "bends Si₃O₉ groups"}, {"frequency_cm-1": 412, "symmetry": "Bu (⊥ b)", "relative_intensity": 19, "raman_active": false, "kinetic_energy": "O 68%, Si 32%", "motion": "bends Si₃O₉ groups"}, {"frequency_cm-1": 414, "symmetry": "Au (∥ b)", "relative_intensity": 19, "raman_active": false, "kinetic_energy": "O 69%, Si 30%", "motion": "bends Si₃O₉ groups"}, {"frequency_cm-1": 414, "symmetry": "Bg", "relative_intensity": null, "raman_active": true, "kinetic_energy": "O 69%, Si 31%", "motion": "bends Si₃O₉ groups"}, {"frequency_cm-1": 415, "symmetry": "Bu (⊥ b)", "relative_intensity": 4, "raman_active": false, "kinetic_energy": "O 69%, Si 31%", "motion": "bends Si₃O₉ groups"}, {"frequency_cm-1": 417, "symmetry": "Ag", "relative_intensity": null, "raman_active": true, "kinetic_energy": "O 72%, Si 28%", "motion": "bends Si₃O₉ groups"}, {"frequency_cm-1": 417, "symmetry": "Bg", "relative_intensity": null, "raman_active": true, "kinetic_energy": "O 71%, Si 28%", "motion": "bends Si₃O₉ groups"}, {"frequency_cm-1": 418, "symmetry": "Ag", "relative_intensity": null, "raman_active": true, "kinetic_energy": "O 74%, Si 26%", "motion": "bends Si₃O₉ groups"}, {"frequency_cm-1": 418, "symmetry": "Au (∥ b)", "relative_intensity": 4, "raman_active": false, "kinetic_energy": "O 75%, Si 25%", "motion": "bends Si₃O₉ groups"}, {"frequency_cm-1": 465, "symmetry": "Au (∥ b)", "relative_intensity": 0, "raman_active": false, "kinetic_energy": "Si 52%, O 47%", "motion": "bends Si₃O₉ groups"}, {"frequency_cm-1": 465, "symmetry": "Bg", "relative_intensity": null, "raman_active": true, "kinetic_energy": "Si 51%, O 48%", "motion": "bends Si₃O₉ groups"}, {"frequency_cm-1": 466, "symmetry": "Bu (⊥ b)", "relative_intensity": 0, "raman_active": false, "kinetic_energy": "Si 51%, O 48%", "motion": "bends Si₃O₉ groups"}, {"frequency_cm-1": 466, "symmetry": "Ag", "relative_intensity": null, "raman_active": true, "kinetic_energy": "Si 51%, O 48%", "motion": "bends Si₃O₉ groups"}, {"frequency_cm-1": 492, "symmetry": "Bu (⊥ b)", "relative_intensity": 0, "raman_active": false, "kinetic_energy": "O 70%, Si 25%", "motion": "bends Si₃O₉ groups"}, {"frequency_cm-1": 494, "symmetry": "Bg", "relative_intensity": null, "raman_active": true, "kinetic_energy": "O 70%, Si 25%", "motion": "bends Si₃O₉ groups"}, {"frequency_cm-1": 506, "symmetry": "Au (∥ b)", "relative_intensity": 0, "raman_active": false, "kinetic_energy": "O 72%, Si 23%", "motion": "bends Si₃O₉ groups"}, {"frequency_cm-1": 507, "symmetry": "Bg", "relative_intensity": null, "raman_active": true, "kinetic_energy": "O 72%, Si 24%", "motion": "bends Si₃O₉ groups"}, {"frequency_cm-1": 507, "symmetry": "Ag", "relative_intensity": null, "raman_active": true, "kinetic_energy": "O 72%, Si 24%", "motion": "bends Si₃O₉ groups"}, {"frequency_cm-1": 507, "symmetry": "Bu (⊥ b)", "relative_intensity": 0, "raman_active": false, "kinetic_energy": "O 72%, Si 23%", "motion": "bends Si₃O₉ groups"}, {"frequency_cm-1": 518, "symmetry": "Ag", "relative_intensity": null, "raman_active": true, "kinetic_energy": "O 73%, Si 24%", "motion": "bends Si₃O₉ groups"}, {"frequency_cm-1": 520, "symmetry": "Au (∥ b)", "relative_intensity": 0, "raman_active": false, "kinetic_energy": "O 73%, Si 23%", "motion": "bends Si₃O₉ groups"}, {"frequency_cm-1": 547, "symmetry": "Bu (⊥ b)", "relative_intensity": 0, "raman_active": false, "kinetic_energy": "O 77%, Si 22%", "motion": "bends Si₃O₉ groups"}, {"frequency_cm-1": 547, "symmetry": "Bg", "relative_intensity": null, "raman_active": true, "kinetic_energy": "O 77%, Si 22%", "motion": "bends Si₃O₉ groups"}, {"frequency_cm-1": 547, "symmetry": "Au (∥ b)", "relative_intensity": 0, "raman_active": false, "kinetic_energy": "O 77%, Si 22%", "motion": "bends Si₃O₉ groups"}, {"frequency_cm-1": 548, "symmetry": "Ag", "relative_intensity": null, "raman_active": true, "kinetic_energy": "O 77%, Si 22%", "motion": "bends Si₃O₉ groups"}, {"frequency_cm-1": 555, "symmetry": "Bu (⊥ b)", "relative_intensity": 6, "raman_active": false, "kinetic_energy": "O 74%, Si 22%", "motion": "bends Si₃O₉ groups"}, {"frequency_cm-1": 564, "symmetry": "Ag", "relative_intensity": null, "raman_active": true, "kinetic_energy": "O 86%", "motion": "bends Si₃O₉ groups"}, {"frequency_cm-1": 565, "symmetry": "Bg", "relative_intensity": null, "raman_active": true, "kinetic_energy": "O 85%", "motion": "bends Si₃O₉ groups"}, {"frequency_cm-1": 565, "symmetry": "Au (∥ b)", "relative_intensity": 0, "raman_active": false, "kinetic_energy": "O 85%", "motion": "bends Si₃O₉ groups"}, {"frequency_cm-1": 577, "symmetry": "Bu (⊥ b)", "relative_intensity": 0, "raman_active": false, "kinetic_energy": "O 55%, Si 44%", "motion": "stretches Si–O symmetrically"}, {"frequency_cm-1": 577, "symmetry": "Bg", "relative_intensity": null, "raman_active": true, "kinetic_energy": "O 56%, Si 43%", "motion": "stretches Si–O symmetrically"}, {"frequency_cm-1": 577, "symmetry": "Au (∥ b)", "relative_intensity": 0, "raman_active": false, "kinetic_energy": "O 56%, Si 43%", "motion": "stretches Si–O symmetrically"}, {"frequency_cm-1": 577, "symmetry": "Ag", "relative_intensity": null, "raman_active": true, "kinetic_energy": "O 56%, Si 43%", "motion": "stretches Si–O symmetrically"}, {"frequency_cm-1": 711, "symmetry": "Au (∥ b)", "relative_intensity": 18, "raman_active": false, "kinetic_energy": "Si 61%, O 38%", "motion": "stretches Si–O"}, {"frequency_cm-1": 711, "symmetry": "Bu (⊥ b)", "relative_intensity": 20, "raman_active": false, "kinetic_energy": "Si 62%, O 38%", "motion": "stretches Si–O"}, {"frequency_cm-1": 712, "symmetry": "Ag", "relative_intensity": null, "raman_active": true, "kinetic_energy": "Si 61%, O 39%", "motion": "stretches Si–O"}, {"frequency_cm-1": 712, "symmetry": "Au (∥ b)", "relative_intensity": 5, "raman_active": false, "kinetic_energy": "Si 61%, O 38%", "motion": "stretches Si–O"}, {"frequency_cm-1": 712, "symmetry": "Bg", "relative_intensity": null, "raman_active": true, "kinetic_energy": "Si 62%, O 36%", "motion": "stretches Si–O"}, {"frequency_cm-1": 712, "symmetry": "Bu (⊥ b)", "relative_intensity": 2, "raman_active": false, "kinetic_energy": "Si 62%, O 36%", "motion": "stretches Si–O"}, {"frequency_cm-1": 712, "symmetry": "Ag", "relative_intensity": null, "raman_active": true, "kinetic_energy": "Si 62%, O 38%", "motion": "stretches Si–O"}, {"frequency_cm-1": 712, "symmetry": "Bg", "relative_intensity": null, "raman_active": true, "kinetic_energy": "Si 62%, O 37%", "motion": "stretches Si–O"}, {"frequency_cm-1": 920, "symmetry": "Bu (⊥ b)", "relative_intensity": 24, "raman_active": false, "kinetic_energy": "O 71%, Si 29%", "motion": "stretches Si–O"}, {"frequency_cm-1": 923, "symmetry": "Bg", "relative_intensity": null, "raman_active": true, "kinetic_energy": "O 72%, Si 28%", "motion": "stretches Si–O"}, {"frequency_cm-1": 925, "symmetry": "Au (∥ b)", "relative_intensity": 8, "raman_active": false, "kinetic_energy": "O 75%, Si 25%", "motion": "stretches Si–O"}, {"frequency_cm-1": 926, "symmetry": "Ag", "relative_intensity": null, "raman_active": true, "kinetic_energy": "O 81%, Si 19%", "motion": "stretches Si–O antisymmetrically"}, {"frequency_cm-1": 926, "symmetry": "Bu (⊥ b)", "relative_intensity": 0, "raman_active": false, "kinetic_energy": "O 82%, Si 18%", "motion": "stretches Si–O antisymmetrically"}, {"frequency_cm-1": 926, "symmetry": "Bg", "relative_intensity": null, "raman_active": true, "kinetic_energy": "O 81%, Si 19%", "motion": "stretches Si–O antisymmetrically"}, {"frequency_cm-1": 927, "symmetry": "Au (∥ b)", "relative_intensity": 6, "raman_active": false, "kinetic_energy": "O 78%, Si 22%", "motion": "stretches Si–O antisymmetrically"}, {"frequency_cm-1": 930, "symmetry": "Ag", "relative_intensity": null, "raman_active": true, "kinetic_energy": "O 71%, Si 29%", "motion": "stretches Si–O"}, {"frequency_cm-1": 932, "symmetry": "Bg", "relative_intensity": null, "raman_active": true, "kinetic_energy": "O 71%, Si 29%", "motion": "stretches Si–O"}, {"frequency_cm-1": 934, "symmetry": "Bu (⊥ b)", "relative_intensity": 15, "raman_active": false, "kinetic_energy": "O 71%, Si 29%", "motion": "stretches Si–O"}, {"frequency_cm-1": 935, "symmetry": "Ag", "relative_intensity": null, "raman_active": true, "kinetic_energy": "O 71%, Si 29%", "motion": "stretches Si–O"}, {"frequency_cm-1": 938, "symmetry": "Au (∥ b)", "relative_intensity": 25, "raman_active": false, "kinetic_energy": "O 71%, Si 29%", "motion": "stretches Si–O"}, {"frequency_cm-1": 984, "symmetry": "Ag", "relative_intensity": null, "raman_active": true, "kinetic_energy": "O 74%, Si 26%", "motion": "stretches Si–O"}, {"frequency_cm-1": 985, "symmetry": "Bg", "relative_intensity": null, "raman_active": true, "kinetic_energy": "O 85%, Si 15%", "motion": "stretches Si–O"}, {"frequency_cm-1": 985, "symmetry": "Au (∥ b)", "relative_intensity": 14, "raman_active": false, "kinetic_energy": "O 84%, Si 15%", "motion": "stretches Si–O"}, {"frequency_cm-1": 985, "symmetry": "Bu (⊥ b)", "relative_intensity": 20, "raman_active": false, "kinetic_energy": "O 88%", "motion": "stretches Si–O"}, {"frequency_cm-1": 986, "symmetry": "Ag", "relative_intensity": null, "raman_active": true, "kinetic_energy": "O 89%", "motion": "stretches Si–O"}, {"frequency_cm-1": 987, "symmetry": "Bu (⊥ b)", "relative_intensity": 4, "raman_active": false, "kinetic_energy": "O 82%, Si 17%", "motion": "stretches Si–O"}, {"frequency_cm-1": 987, "symmetry": "Au (∥ b)", "relative_intensity": 0, "raman_active": false, "kinetic_energy": "O 83%, Si 17%", "motion": "stretches Si–O"}, {"frequency_cm-1": 987, "symmetry": "Bg", "relative_intensity": null, "raman_active": true, "kinetic_energy": "O 83%, Si 16%", "motion": "stretches Si–O"}, {"frequency_cm-1": 990, "symmetry": "Ag", "relative_intensity": null, "raman_active": true, "kinetic_energy": "O 89%", "motion": "stretches Si–O"}, {"frequency_cm-1": 991, "symmetry": "Bg", "relative_intensity": null, "raman_active": true, "kinetic_energy": "O 83%, Si 17%", "motion": "stretches Si–O"}, {"frequency_cm-1": 991, "symmetry": "Au (∥ b)", "relative_intensity": 9, "raman_active": false, "kinetic_energy": "O 84%, Si 16%", "motion": "stretches Si–O"}, {"frequency_cm-1": 992, "symmetry": "Bu (⊥ b)", "relative_intensity": 2, "raman_active": false, "kinetic_energy": "O 80%, Si 19%", "motion": "stretches Si–O"}, {"frequency_cm-1": 1062, "symmetry": "Bu (⊥ b)", "relative_intensity": 100, "raman_active": false, "kinetic_energy": "O 52%, Si 47%", "motion": "stretches Si–O antisymmetrically"}, {"frequency_cm-1": 1072, "symmetry": "Bu (⊥ b)", "relative_intensity": 0, "raman_active": false, "kinetic_energy": "O 53%, Si 47%", "motion": "stretches Si–O antisymmetrically"}, {"frequency_cm-1": 1074, "symmetry": "Bg", "relative_intensity": null, "raman_active": true, "kinetic_energy": "O 54%, Si 46%", "motion": "stretches Si–O antisymmetrically"}, {"frequency_cm-1": 1075, "symmetry": "Au (∥ b)", "relative_intensity": 0, "raman_active": false, "kinetic_energy": "O 54%, Si 46%", "motion": "stretches Si–O antisymmetrically"}, {"frequency_cm-1": 1078, "symmetry": "Ag", "relative_intensity": null, "raman_active": true, "kinetic_energy": "O 54%, Si 45%", "motion": "stretches Si–O antisymmetrically"}, {"frequency_cm-1": 1082, "symmetry": "Bg", "relative_intensity": null, "raman_active": true, "kinetic_energy": "O 53%, Si 47%", "motion": "stretches Si–O antisymmetrically"}, {"frequency_cm-1": 1084, "symmetry": "Ag", "relative_intensity": null, "raman_active": true, "kinetic_energy": "O 54%, Si 46%", "motion": "stretches Si–O antisymmetrically"}, {"frequency_cm-1": 1085, "symmetry": "Au (∥ b)", "relative_intensity": 0, "raman_active": false, "kinetic_energy": "O 54%, Si 46%", "motion": "stretches Si–O antisymmetrically"}, {"frequency_cm-1": 1085, "symmetry": "Bu (⊥ b)", "relative_intensity": 8, "raman_active": false, "kinetic_energy": "O 53%, Si 47%", "motion": "stretches Si–O antisymmetrically"}, {"frequency_cm-1": 1171, "symmetry": "Au (∥ b)", "relative_intensity": 0, "raman_active": false, "kinetic_energy": "O 53%, Si 47%", "motion": "stretches Si–O antisymmetrically"}, {"frequency_cm-1": 1171, "symmetry": "Bg", "relative_intensity": null, "raman_active": true, "kinetic_energy": "O 53%, Si 47%", "motion": "stretches Si–O antisymmetrically"}, {"frequency_cm-1": 1171, "symmetry": "Ag", "relative_intensity": null, "raman_active": true, "kinetic_energy": "O 53%, Si 47%", "motion": "stretches Si–O antisymmetrically"}]}, "ground_state": {"method": "r²SCAN", "program": "dft", "energy_above_hull_meV_per_atom": 17, "magnetic_order": "none"}, "notes_on_the_results": {"notes": ["The Born charges, as means over directions and each element's atoms, are 2.41 for Ca, 2.96 for Si and −1.79 for O. A line's dipole needn't follow from the mean Born charges, since their principal values run from −2.60 to −1.28 for O.", "The remaining notes are on the crystal's structure and ground state.", "The crystal lies 17 meV per atom above another structure of this formula, a measured one (COD 9005777) in space group P-1."]}, "run_times": {"this_property": ["r²SCAN DFPT Γ-point phonons, permittivity and Born charges with their ground state (60 atoms, 12 k-points, further k-points of its own for the field's response): 4.5 min on 16 vCPUs (AMD EPYC)."]}}